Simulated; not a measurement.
{"formula": "Zr4SiAs", "space_group": "P4/mcc", "property": "electric field gradients and quadrupole couplings", "method": {"name": "r²SCAN", "program": "dft", "known_error": "In our tests on 74 crystals, 83 quadrupole couplings of various elements lay typically 10% from the measured ones, and within 25% four times in five, though small ones can be far off."}, "notes": ["The gradients are for atoms at rest. Vzz is the tensor's principal value of largest size. A coupling is the size of eQVzz/h, for the isotope's tabulated quadrupole moment Q (Stone, IAEA, INDC(NDS)-0833, 2021)."], "caution": "Some of these results are doubtful; see the notes after them.", "values": {"sites": {"Zr": {"Vzz_1e21_V_per_m2": 1.95, "asymmetry": 0.45, "isotope": "91Zr", "quadrupole_coupling_size_MHz": 8.3, "highest_NQR_line_MHz": 2.4}, "Si": {"Vzz_1e21_V_per_m2": 4.83, "asymmetry": 0.0}, "As": {"Vzz_1e21_V_per_m2": 18.1, "asymmetry": 0.0, "Vzz_axis": "along c (towards a neighbouring As)", "isotope": "75As", "quadrupole_coupling_size_MHz": 136, "highest_NQR_line_MHz": 68.1}}}, "structure": {"cell": {"a": 6.591, "c": 5.408}, "sites": [["Zr", "8m", 0.1554, 0.3394, 0], ["Si", "2a", 0, 0, 0.25], ["As", "2c", 0.5, 0.5, 0.25]], "relaxed_in": "r²SCAN", "starting_structure": "a calculated one from the Alexandria database"}, "ground_state": {"method": "r²SCAN", "program": "dft", "energy_above_hull_meV_per_atom": 16, "magnetic_order": "none"}, "notes_on_the_results": {"notes": ["By Löwdin's projections, As's p orbital along the axis of Vzz holds 1.05 electrons, and the two across it 1.34 each on average. These counts move charge from anions to cations, so they compare only between sites with like neighbours, and to about 0.03 electron. In our tests such counts followed large changes of a gradient, but not always those of about 10%.", "At Zr and Si, a coarser mesh of k-points may change the gradient by up to a quarter, or by 0.04 × 10²¹ V/m² where it is small."]}, "run_times": {"this_property": ["r²SCAN single point with electric field gradients (12 atoms, 784 k-points): 11 s on 16 vCPUs (AMD EPYC).", "r²SCAN single point with electric field gradients (12 atoms, 384 k-points): 19 s on 4 vCPUs (AMD EPYC).", "r²SCAN single point (12 atoms, 384 k-points): 30 s on 4 vCPUs (AMD EPYC).", "Together these used 6.2 vCPU-minutes."]}}